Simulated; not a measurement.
{"formula": "BaZrAs2", "space_group": "R3m", "property": "Bader charges", "method": {"name": "r²SCAN+rVV10, with Bader's analysis of the density", "program": "our DFT code", "known_error": "In our tests on over 100 crystals, our DFT code's and VASP's mean charges of an element differed by 0.01 e in the median, and by about 0.3 e at most, in perchlorates, where our DFT code's match a calculation with all the electrons."}, "notes": ["A Bader charge is not an oxidation state: in a salt it's usually smaller, and in an alloy it also counts how the atoms share the space.", "Our own script averages the atoms' charges, and gives any maximum of the density on a bond between two like atoms of a non-metal or metalloid to those atoms.", "Electrons between the atoms, as in an electride, count as an atom's unless the density has a maximum there."], "structure": {"cell": {"a": 4.046, "c": 22.658}, "sites": [["Ba", "3a", 0, 0, 0], ["Zr", "3a", 0, 0, 0.1708], ["As", "3a", 0, 0, 0.5699], ["As", "3a", 0, 0, 0.7701]], "relaxed_in": "r²SCAN+rVV10", "starting_structure": "a calculated one from the Alexandria database"}, "values": {"mean_charges_e": {"Ba": 1.24, "Zr": 1.82, "As": -1.53}, "mean_basin_volumes_Å3": {"Ba": 27.5, "Zr": 14.9, "As": 32.3}}, "ground_state": {"method": "r²SCAN+rVV10", "program": "our DFT code", "energy_above_hull_meV_per_atom": 57, "magnetic_order": "none"}, "notes_on_the_results": {"notes": ["The remaining notes are on the crystal's structure and ground state.", "The crystal lies 57 meV per atom above another structure of this formula, one from Alexandria in space group R-3m."]}, "run_times": {"this_property": ["Our DFT code, r²SCAN+rVV10 single point with Bader charges (4 atoms, 2,646 k-points): 13 s on 16 vCPUs (AMD EPYC)."]}}